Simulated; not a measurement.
{"step": "RuO2* → RuO* + O*", "face": "RuAl(110)", "about": "Part of a network of reactions for the thermal atomic layer deposition of RuAl on itself. The slab was cut from the crystal at rev-vdW-DF2's lattice (a = 2.993 Å), and is 6.3 Å thick, with its lowest 50% of atoms held and Al and Ru outermost. In rev-vdW-DF2 its surface energy is 42% above that of the lowest face that was tried, (100), at chemical potentials midway between those of the film's equilibria with its two neighbouring solids. In rev-vdW-DF2's tests of this slab with Cl, CO and an adatom, a finer k-mesh than the energies' moved an energy of adsorption by up to 0.007 eV (0.4%), a wider cell (where the site was the same) by 0.01 eV (0.6%), and more held layers by 0.05 eV (2.7%), where the percentages are of those energies' mean size. The clean slab has no moment in rev-vdW-DF2, but r²SCAN+rVV10 has a magnetic state that is 1 meV an atom lower, which isn't used.", "method": "Plane-wave PAW DFT in our DFT code. rev-vdW-DF2 made the structures and vibrations, from starts that learned potentials proposed, and r²SCAN+rVV10, optB88-vdW and RPBE are single points on those structures. optB88-vdW is close kin to rev-vdW-DF2, so their agreement shows little, and RPBE has no dispersion, so it binds large fragments too weakly. A star marks what is adsorbed. Each fragment is alone in its cell on a clean face, where a film that grows is crowded and rough. Energies are electronic, with no zero-point energy unless they say so. The slab is Al32Ru32, with its lowest 32 atoms held, in a cell of 1.01 nm² by 22.5 Å, with a dipole correction. Its k-mesh is 2×2 shifted for structures and 3×3 for energies, which are extrapolated from a Gaussian smearing of 0.2 eV. Each energy had a search for lower electronic states. rev-vdW-DF2's also tested for a magnet, and the other methods have spin only where it found one. Wavenumbers are with the slab held still, so by the reduced mass the stretch of a bond to one of its atoms is too low, by up to about half where that atom is much the lighter. Reactants and products are each at their lowest found, and apart, from runs that aren't among those timed here. Free molecules and solids were relaxed in rev-vdW-DF2 too, in cells and meshes of their own, and each method has one cutoff for them and the slab. Atoms count as bonded within 1.22 times the sum of their covalent radii plus 0.1 Å, and hollows of different stacking aren't told apart.", "search": "The learned potential PET-MAD began 18 scans and 40 guesses with the bonds half made, and refined the lowest, which it also tried at 24 other places. Another learned potential climbed from 32 copies of the lowest tops. DFT tried 3 of the lowest paths, and a lower one may exist. Moves between sites and conformers are taken to be faster than the step. One calculator jumped between all these structures, which is the likely cause of any warning on its trajectory's energy.", "known_errors": ["Against 15 barriers of small molecules on Ru, Rh, Ir and NiAl, derived from measurements (three are those of functionals that match molecular beams, one of them RPBE), the mean absolute error was 0.41 eV (46% of the mean size) in rev-vdW-DF2, 0.50 (55%) in r²SCAN+rVV10, 0.35 (39%) in optB88-vdW and 0.16 (18%) in RPBE. On average rev-vdW-DF2 put the 7 from the gas 0.56 eV (77%) too low, the 5 splittings on the surface 0.29 eV (31%) too low and the 3 recombinations 0.28 eV (22%) too high. In rev-vdW-DF2, 29 differences between them of over 0.2 eV (0.87 on average) were 58% off, and 86% had the right sign. So rev-vdW-DF2 missed our pass mark (0.2 eV and 25%, with differences under 50% off and 85% right in sign). RPBE met it. Trends between faces are barely tested. No measured case had a halogen, a precursor or a large ligand, or was on Mo or a silicide.", "In all 26 whole reactions that were checked against tabulated enthalpies (of metal halides, carbonyls and RuO₄), all four methods put the way from the gaseous precursor to the film too far uphill, by a mean 1.6 to 1.9 eV a molecule (47% to 57% of the mean size). Their spread doesn't show this error, and how it's shared among the steps is unknown.", "A random 162 steps were searched again on PET-MAD alone, about three times as hard and from another seed. In rev-vdW-DF2 its top was over 0.1 eV lower (about 14% of a typical barrier) in 24, and that much higher in 11. Only 10 of the lower ones were converged saddles that lead to the products, and those were at most 0.5 eV lower.", "As a test of the program alone, VASP made r²SCAN+rVV10 single points on the same structures for 1099 steps of smaller fragments without spin. Its barriers differed from our DFT code's by a mean 0.004 eV (0.6% of their mean size), and by at most 0.03."], "outcome": "The top is a saddle that was converged on DFT's forces, with a negative curvature along its mode. DFT relaxations from its two sides gave the structures before and after it. Those could stop at 0.05 eV/Å, so either may be a shelf and no true minimum.", "top_above_the_reactants_eV": {"rev-vdW-DF2": 0.32, "r²SCAN+rVV10": 0.42, "optB88-vdW": 0.3, "RPBE": 0.14, "range": "0.28 eV, 95% of their mean size (0.12 eV without RPBE)"}, "top_above_the_free_molecule_eV": {"rev-vdW-DF2": -4.96, "r²SCAN+rVV10": -5.33, "optB88-vdW": -5.01, "RPBE": -3.58, "range": "1.75 eV, 37% of their mean size (0.37 eV without RPBE)", "signs": "agree"}, "reaction_energy_eV": {"rev-vdW-DF2": -0.22, "r²SCAN+rVV10": -0.18, "optB88-vdW": -0.14, "RPBE": -0.54, "range": "0.40 eV, 148% of their mean size (0.08 eV without RPBE)", "signs": "agree"}, "rates": {"about": "By transition-state theory, at kT/h over the highest in free energy of the top and the two sides, with no tunnelling, diffusion or count of equivalent paths. Where two fragments meet, a constant is per site, and is to be multiplied by both coverages. The adsorbate's atoms vibrate harmonically on a rigid slab, with imaginary modes and those under 50 cm⁻¹ raised to that, which understates the entropy of what is loosely bound.", "°C": [200, 300, 400], "forward": {"rev-vdW-DF2_zero_point_change_to_the_top_eV": -0.02, "rev-vdW-DF2_prefactor_over_the_top_at_300_°C_per_s": "1.1e+13", "log10_rate_constant_per_s": {"rev-vdW-DF2": [9.8, 10.4, 10.8], "r²SCAN+rVV10": [8.8, 9.5, 10.1], "optB88-vdW": [9.9, 10.5, 10.9], "RPBE": [11.7, 12.0, 12.1], "range": [2.9, 2.5, 2.0], "range_without_RPBE": [1.1, 1.0, 0.8]}}, "backward": {"rev-vdW-DF2_zero_point_change_to_the_top_eV": -0.02, "rev-vdW-DF2_prefactor_over_the_top_at_300_°C_per_s": "1.7e+12", "log10_rate_constant_per_s": {"rev-vdW-DF2": [6.6, 7.6, 8.3], "r²SCAN+rVV10": [6.1, 7.2, 7.9], "optB88-vdW": [7.7, 8.5, 9.1], "RPBE": [5.2, 6.4, 7.3], "range": [2.5, 2.1, 1.8], "range_without_RPBE": [1.6, 1.3, 1.2]}}, "from_the_gas": {"about": "Of an ideal gas that is trapped at every collision, and then either leaves or takes this step, on 15 sites a nm².", "collisions_per_site_and_s_at_10_Pa": [7000.0, 6400.0, 5900.0], "log10_chance_per_collision": {"rev-vdW-DF2": [0.0, 0.0, 0.0], "r²SCAN+rVV10": [0.0, 0.0, 0.0], "optB88-vdW": [0.0, 0.0, 0.0], "RPBE": [0.0, 0.0, 0.0], "range": [0.0, 0.0, 0.0], "range_without_RPBE": [0.0, 0.0, 0.0]}}}, "in_rev-vdW-DF2": {"apart": {"RuO2*": "Ru to 2 Al and 2 Ru; O to 1 Al and 1 Ru; O to 2 Al and 1 Ru", "RuO*": "Ru to 2 Al and 2 Ru", "O*": "O to 1 Al and 2 Ru"}, "along_the_path": {"before": {"eV_against_the_top_on_the_structures_mesh": -0.23, "parting_Ru1–O2_Å": 2.23, "bonded": "Ru to 2 Al and 2 Ru; O to 2 Al and 1 Ru; O to 1 Al"}, "top": {"eV_against_the_top_on_the_structures_mesh": 0.0, "parting_Ru1–O2_Å": 3.0, "bonded": "Ru to 2 Al and 2 Ru; O to 2 Al and 1 Ru; O to 1 Al"}, "after": {"eV_against_the_top_on_the_structures_mesh": -0.04, "parting_Ru1–O2_Å": 3.43, "bonded": "Ru to 2 Al and 2 Ru; O to 2 Al and 1 Ru; O to 1 Al"}}, "at_the_top": {"bonds_to_the_slab_Å": {"Ru1–Ru(s)": [2.36, 2.38], "Ru1–Al(s)": [2.52, 3.04], "O2–Al(s)": [1.83, 1.84], "O2–Ru(s)": [2.36], "O3–Al(s)": [1.87]}, "own_bonds_Å": {"Ru1–O3": 1.83}, "bader_charge_e": -2.26, "bader_charges_e": {"Ru1": 0.24, "O2": -1.45, "O3": -1.05}, "work_function_eV": {"clean": 4.91, "with_it": 5.14}, "d_band_centre_of_the_bonded_atoms_when_clean_eV": -0.83, "largest_move_of_a_slab_atom_Å": 0.34, "wavenumbers_cm-1": "94i 104 117 184 201 353 420 483 678", "structure_Å": "Ru1 0.00 0.00 1.71; O2 -2.92 0.43 1.17; O3 1.52 -0.96 2.04; Al(s) -2.03 1.58 0.08; Al(s) 1.67 -1.09 0.18; Ru(s) 0.57 1.54 -0.01; Ru(s) -1.15 -1.01 -0.08; Al(s) -3.70 -0.92 0.19; Ru(s) -4.61 1.53 -0.04"}}, "notes": ["No barrier was sought between the gas and its adsorbed state."], "run_times": ["a search for a fragment's poses with the learned potential PET-MAD (67 atoms): 461 s on 16 vCPUs (Intel Xeon).", "a search for a step's saddles with the learned potential PET-MAD (67 atoms): 584 s on 16 vCPUs (AMD EPYC).", "rev-vdW-DF2 search for a saddle and its ends in our DFT code, with the learned potential PET-MAD choosing the steps, 2 runs (67 atoms): 472 to 3,540 s each on 16 vCPUs (AMD EPYC, Intel Xeon).", "rev-vdW-DF2 relaxation of a slab in our DFT code (64 atoms): 22 s on 16 vCPUs (AMD EPYC).", "rev-vdW-DF2 single point on a slab in our DFT code, with a search for lower electronic states, 3 runs (64 to 67 atoms): 40 to 566 s each on 16 vCPUs (Intel Xeon).", "r²SCAN+rVV10 single point on a slab in our DFT code, with a search for lower electronic states, 2 runs (64 to 67 atoms): 60 to 76 s each on 16 vCPUs (AMD EPYC).", "optB88-vdW single point on a slab in our DFT code, with a search for lower electronic states, 2 runs (64 to 67 atoms): 27 to 61 s each on 16 vCPUs (AMD EPYC, Intel Xeon).", "RPBE single point on a slab in our DFT code, with a search for lower electronic states, 2 runs (64 to 67 atoms): 22 to 37 s each on 16 vCPUs (Intel Xeon).", "searches for saddles and their ends with a learned potential, and not DFT (67 atoms): 20 s on one shared H100.", "rev-vdW-DF2 force constants of an adsorbate by finite differences in our DFT code (67 atoms): 146 s on 16 vCPUs (AMD EPYC)."]}